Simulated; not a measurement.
{"formula": "LuPtSb", "space_group": "F-43m", "property": "Pockels effect", "method": {"name": "r²SCAN perturbation theory for χ⁽²⁾, the Raman tensors, the Born charges and the vibrations at Γ, in a clamped cell at 0 K and at low optical frequency", "program": "The DFT code, with our own scripts for combining those by Veithen, Gonze and Ghosez's formula", "known_error": "The error of these figures isn't known, since our tests against measurement counted no such run."}, "notes": ["A direction in square brackets is a lattice vector's.", "The remaining notes are on the crystal's structure and ground state.", "With spin–orbit coupling a gap in r²SCAN is usually too narrow, so it needn't be nearer the real one than the gap without."], "caution": "Some of these results are doubtful; see the notes after them.", "values": {"largest_r_pm_per_V": null, "largest_n3r_pm_per_V": null, "largest_n3r_over_the_permittivity_along_the_field_pm_per_V": null}, "structure": {"cell": {"a": 6.494}, "sites": [["Lu", "4a", 0, 0, 0], ["Pt", "4c", 0.25, 0.25, 0.25], ["Sb", "4b", 0.5, 0.5, 0.5]], "relaxed_in": "r²SCAN", "starting_structure": "a calculated one from the Materials Project"}, "ground_state": {"method": "r²SCAN", "program": "dft", "energy_above_hull_meV_per_atom": 0, "magnetic_order": "none"}, "notes_on_the_results": {"notes": ["This run failed a check, so its figures are only in these notes, as calculated, and aren't given as values. In r²SCAN the gap is only 0.13 eV, under our limit of 0.3 eV, below which a response of third order may be far off. In r²SCAN the least direct gap is only 0.13 eV, under our limit of 0.7 eV, below which a response of third order depends strongly on the gap, and may not be converged. In r²SCAN the least direct gap is only 0.13 eV, under our limit of 0.3 eV, below which the response to a field may not be converged.", "The electrons' response keeps r²SCAN's own gap, which is about 0.1 eV on its k-mesh, though a mesh can miss the band edges. The cell is clamped, as above its acoustic resonances, so the part that a piezoelectric strain adds is left out.", "r in pm/V, with its electrons' and its ions' parts in brackets, and x, y and z along a, b and c: r₄₁ = +57.0 (+58.0, −1.01), and symmetry gives the rest.", "The largest coefficient for any polarisation of the light and direction of the field is 65.8 pm/V, for light polarised along [111] and a field along [111]. The clamped permittivity along that field is 22.3.", "Of that coefficient, taken as positive, the electrons give +66.9 pm/V and the ions −1.16. The ions' largest parts come from the vibrations at 135 cm⁻¹ (−2.76 pm/V, with its kinetic energy 60% on Pt, 20% on Sb and 20% on Lu) and 147 cm⁻¹ (+1.60 pm/V, with 55% on Sb and 45% on Lu).", "The electrons' refractive index n at low frequency is 4.563. A field E changes the refractive index n by −n³rE/2.", "The product n³r reaches 6251 pm/V, for about the same light and field as r.", "The ratio of n³r to the clamped permittivity along the field reaches 280 pm/V, for about the same light and field as r.", "Spin–orbit coupling, which this response leaves out, closes the crystal's calculated gap, and if it closes the real one these values don't hold.", "The remaining notes are on the crystal's structure and ground state.", "Without spin–orbit coupling, a narrow gap in r²SCAN of a compound of Sb, Te, Hg or Tl can be too wide as well as too narrow."]}, "run_times": {"this_property": ["r²SCAN DFPT Raman tensors and χ⁽²⁾ with their ground state (3 atoms, 5×5×5 k-mesh, 10×10×10 k-mesh for the density and further k-points of its own for the field's response): 71 s on 16 vCPUs (AMD EPYC).", "r²SCAN DFPT Γ-point phonons, permittivity and Born charges with their ground state (3 atoms, 8×8×8 k-mesh, 13×13×13 k-mesh for the density and further k-points of its own for the field's response): 43 s on 4 vCPUs (AMD EPYC).", "Together these used 22 vCPU-minutes."]}}